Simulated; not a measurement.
{"material": "amorphous SiO₂/largely crystalline HfO₂ with an oxide layer of 50% Mg and 50% Sr, at 10.9×10¹⁴ cations/cm²", "family": "thinner and thicker dipole layers between amorphous silica and largely crystalline hafnia", "design": {"dopant": "Mg", "codopant": "Sr", "share": 50, "cations": 12}, "added_cations_1e14_per_cm2": {"Mg": 5.44, "Sr": 5.44}, "method": "Learned potentials made this structure. NEP89 quenched the two films, and PET-MAD relaxed them, and then, with every mass set to 25 u, melted the middle of the stack at 5000 K, held it at 3200 K for 4.5 ps, cooled it to 1400 K in 9 ps and then to 100 K, and relaxed it. r²SCAN at 500 eV (PAW, Γ point, dipole correction) then relaxed it for up to 12 steps, towards 0.12 eV/Å. Atoms tagged 0 stayed where the potentials put them, and those tagged 2 moved as one body. The undoped stacks' and crystalline oxides' values were calculated beforehand in the DFT code, with the same PAW files. A threshold shift is the vacuum step of a blank, which is the same stack with a layer of HfO₂, less this stack's. The blank's layer has as many cations as this one. What HSE06 adds to the blank is taken from a blank with eight. No cell was tested for whether bonds still join the silica to the hafnia.", "check_against_measurements": "At this dose the method failed its check. With La, Al and Y, mean shifts from the blank were 0.37 V off, where predicting no shift gives 0.29, though the three came out in the measured order. From the stack with no layer, which wasn't the check's zero, they were 0.20 V off. The measured values were interpolated or scaled from other doses, and the other elements and quantities are unchecked at this one. Measured with Mg alone, in other stacks: −0.2 V (Ritzenthaler et al., ICICDT 2015) and −0.5 V (Sato et al., VLSI Symposium 2008), both at unknown doses. Measured with Sr alone, in other stacks: the most negative of five caps of unknown dose (Kirsch et al., Applied Physics Letters, 2008), whose shifts were 0.25 to 0.6 V in size (Sivasubramani et al., VLSI Symposium 2007).", "limits": "There is no silicon channel, gate metal or fixed charge, and the layer was put at the interface by hand. The potentials have no explicit long-range electrostatics. PET-MAD's energies favour large dipoles more than r²SCAN's do, so it probably exaggerates differences between layers. The slab's free faces can set its gap. The melt's height is fixed by an assumed volume for each oxide, which the added thickness mostly repeats.", "note": "This is one small glass. Its step scatters from glass to glass by 0.6 to 1.2 V, depending on the layer, so only the mean of many is a prediction. A state's shares are as the DFT code divides it among the atoms, and another division would give other shares.", "zero_of_the_shifts": "The blank only adds HfO₂ to HfO₂, which should shift nothing, yet its vacuum step lies 0.41 ± 0.05 V from that of the stack with no layer, for an unknown cause. So the zero of these shifts is unsure by about that much, and those from the blank were mostly more negative than the measured ones.", "threshold_shift_of_all_cells_V": {"mean": -1.234, "standard_error": 0.091, "cells": 128, "mean_from_the_stack_with_no_layer": -0.824}, "r2SCAN": {"vacuum_step_hafnia_less_silica_eV": -0.786, "slab_gap_eV": 4.215, "highest_filled_state_shares": {"O": 0.95, "Si": 0.0, "Hf": 0.04, "Mg": 0.01, "Sr": 0.0}, "lowest_empty_state_shares": {"O": 0.41, "Si": 0.01, "Hf": 0.57, "Mg": 0.01, "Sr": 0.01}, "threshold_shift_V": -1.088, "largest_force_left_eV_per_angstrom": 0.104, "dopants": {"Mg": {"effective_coordination_number": 4.46, "oxygen_bond_angstrom": 2.011, "share_of_its_oxygens_on_Si": 0.4, "share_of_its_oxygens_on_Hf": 0.7}, "Sr": {"effective_coordination_number": 5.03, "oxygen_bond_angstrom": 2.545, "share_of_its_oxygens_on_Si": 0.7, "share_of_its_oxygens_on_Hf": 0.52}}, "Si_O_Si_bridges": 38, "oxygens_on_one_Si": 20, "O_O_bonds": 0}, "structure_from_the_learned_potentials": {"cell_angstrom": [10.5, 10.5, 29.0], "elements": "O O O O Si O O Si O Si O Si O O O O O Si Si O O Si Si Si O Si O O O Si O O O Si Si O O O Si O Si O O Si O Si O O Si O O O O O Si O O O O O O Si O Si Si O O O Si O O Si O O Hf O O O O O Hf O Hf Hf O O O Hf Hf O Hf Hf O O Hf Hf O O O O O O O O O Hf O O Hf Hf O O O O O O O Hf O O O Hf Hf Hf O Hf Hf O O O Hf O O O Hf O O O Hf O Hf O Hf O O Mg O O O Mg Sr Sr O O Mg Mg O Sr Sr O O O O Sr Mg O Mg Sr", "tags": "111010101100111010101010011111110101000001110000000000011001110011110001112212122212112122222111111122121221212212112121112111222212211221112122111111111111111111111111", "positions_angstrom": [[1.901, 7.184, 9.654], [7.96, 8.019, 9.685], [8.769, 8.828, 11.97], [5.884, 2.443, 5.307], [0.178, 9.019, 14.309], [0.564, 1.267, 5.222], [9.633, 1.09, 11.714], [8.22, 1.629, 8.107], [8.652, 5.69, 8.968], [2.101, 5.594, 9.896], [4.979, 0.571, 7.073], [3.121, 4.092, 7.49], [7.085, 6.527, 11.705], [0.638, 9.443, 9.582], [5.464, 6.364, 15.295], [8.508, 2.124, 5.068], [9.673, 6.454, 11.215], [9.2, 8.319, 5.684], [1.686, 8.585, 8.792], [8.0, 7.351, 5.078], [5.535, 0.823, 9.684], [5.835, 0.018, 8.326], [8.267, 7.471, 11.256], [1.862, 1.843, 8.584], [3.276, 1.653, 5.438], [4.424, 8.03, 8.772], [8.415, 2.037, 9.623], [3.234, 4.917, 8.898], [3.129, 6.122, 13.975], [6.594, 5.752, 16.32], [0.666, 5.005, 9.412], [2.386, 5.378, 11.459], [7.012, 6.582, 7.355], [9.738, 5.234, 10.116], [3.934, 6.487, 5.977], [3.234, 9.139, 8.954], [9.583, 1.3, 7.304], [5.411, 6.386, 5.283], [4.66, 1.943, 6.257], [0.157, 7.94, 5.035], [6.974, 6.236, 5.754], [1.043, 9.744, 15.559], [3.098, 1.75, 9.64], [9.754, 2.199, 10.542], [1.915, 0.639, 7.493], [9.534, 1.0, 5.7], [1.792, 3.168, 7.622], [2.84, 7.321, 5.118], [8.152, 7.243, 8.316], [7.395, 0.229, 7.919], [2.162, 9.77, 5.232], [4.149, 7.168, 7.419], [7.429, 4.682, 5.436], [3.195, 5.057, 6.202], [1.643, 8.293, 5.615], [4.3, 0.908, 11.988], [4.638, 7.158, 10.083], [9.048, 9.944, 5.433], [7.467, 2.858, 7.349], [9.562, 3.811, 10.966], [4.937, 3.192, 10.919], [5.047, 0.654, 13.458], [4.41, 3.12, 7.346], [1.981, 0.748, 5.847], [4.478, 1.714, 10.538], [0.572, 1.966, 9.611], [5.723, 8.932, 8.424], [10.48, 7.492, 14.707], [7.337, 3.072, 5.741], [9.196, 7.953, 7.287], [1.437, 8.235, 7.212], [3.876, 5.883, 15.386], [7.519, 3.257, 20.232], [0.451, 9.015, 20.234], [2.242, 0.541, 23.537], [0.49, 6.94, 23.961], [6.43, 1.059, 16.846], [2.246, 9.788, 21.953], [9.011, 9.12, 17.794], [5.743, 9.795, 21.949], [9.242, 0.542, 23.535], [5.743, 7.268, 22.15], [9.181, 9.841, 19.732], [5.742, 0.545, 23.534], [9.384, 6.34, 18.742], [7.705, 6.931, 16.467], [5.742, 2.018, 22.144], [7.634, 1.999, 18.304], [7.494, 8.382, 22.433], [7.493, 4.5, 23.906], [5.742, 5.794, 23.538], [0.494, 3.128, 22.435], [3.994, 4.499, 23.91], [1.75, 1.194, 19.426], [5.395, 2.637, 16.175], [2.357, 4.72, 19.82], [3.701, 1.712, 16.743], [3.99, 8.52, 20.326], [1.906, 6.455, 19.045], [8.722, 1.819, 16.289], [0.493, 4.498, 23.906], [9.243, 7.263, 22.14], [9.284, 9.948, 14.625], [7.496, 6.942, 23.96], [7.607, 8.525, 20.222], [7.494, 3.132, 22.432], [2.243, 7.26, 22.147], [0.97, 9.215, 12.907], [3.992, 8.38, 22.437], [9.085, 4.695, 19.842], [7.493, 9.75, 23.908], [0.491, 9.747, 23.904], [9.08, 3.562, 18.178], [2.243, 2.011, 22.145], [5.802, 3.109, 18.212], [0.955, 1.57, 16.716], [3.991, 6.94, 23.965], [5.725, 4.499, 19.731], [9.244, 2.014, 22.145], [2.178, 2.306, 14.392], [7.296, 5.813, 20.053], [3.684, 7.358, 18.497], [3.992, 3.131, 22.435], [2.503, 0.759, 15.446], [5.733, 8.447, 18.23], [2.328, 9.927, 19.81], [2.242, 5.791, 23.538], [5.742, 4.546, 21.951], [3.992, 1.691, 23.961], [3.994, 9.749, 23.91], [7.559, 7.196, 18.581], [7.492, 1.692, 23.958], [9.24, 9.791, 21.95], [9.591, 0.997, 18.643], [5.688, 9.76, 19.809], [9.244, 4.54, 21.949], [0.493, 1.689, 23.964], [4.2, 5.806, 19.756], [9.902, 0.322, 16.602], [7.296, 0.505, 19.61], [9.242, 5.794, 23.532], [2.188, 3.638, 18.171], [0.494, 8.377, 22.432], [2.245, 4.54, 21.954], [3.922, 4.26, 15.663], [10.458, 9.749, 11.308], [4.0, 10.276, 14.371], [0.303, 4.582, 15.663], [6.461, 10.393, 13.437], [3.462, 2.082, 18.762], [0.545, 7.077, 17.086], [6.62, 9.272, 15.8], [2.488, 8.923, 18.107], [0.444, 3.769, 20.251], [8.313, 10.478, 12.924], [9.133, 3.763, 16.201], [6.04, 5.762, 17.879], [3.645, 3.704, 13.013], [3.241, 7.772, 12.066], [7.062, 4.244, 15.916], [3.227, 6.674, 16.628], [4.24, 0.458, 19.472], [3.988, 3.342, 20.299], [0.535, 5.594, 13.491], [0.531, 2.443, 18.624], [5.239, 2.114, 14.197], [1.891, 3.494, 16.167], [5.992, 5.169, 10.009]]}, "structure_after_r2SCAN": {"cell_angstrom": [10.5, 10.5, 29.0], "elements": "O O O O Si O O Si O Si O Si O O O O O Si Si O O Si Si Si O Si O O O Si O O O Si Si O O O Si O Si O O Si O Si O O Si O O O O O Si O O O O O O Si O Si Si O O O Si O O Si O O Hf O O O O O Hf O Hf Hf O O O Hf Hf O Hf Hf O O Hf Hf O O O O O O O O O Hf O O Hf Hf O O O O O O O Hf O O O Hf Hf Hf O Hf Hf O O O Hf O O O Hf O O O Hf O Hf O Hf O O Mg O O O Mg Sr Sr O O Mg Mg O Sr Sr O O O O Sr Mg O Mg Sr", "tags": "111010101100111010101010011111110101000001110000000000011001110011110001112212122212112122222111111122121221212212112121112111222212211221112122111111111111111111111111", "positions_angstrom": [[1.906, 7.247, 9.635], [7.932, 8.047, 9.656], [8.858, 8.962, 11.845], [5.884, 2.443, 5.307], [0.264, 9.214, 14.077], [0.564, 1.267, 5.222], [9.661, 1.234, 11.688], [8.22, 1.629, 8.107], [8.622, 5.712, 8.949], [2.076, 5.643, 9.809], [4.979, 0.571, 7.073], [3.121, 4.092, 7.49], [7.226, 6.606, 11.757], [0.662, 9.533, 9.494], [5.554, 6.599, 14.94], [8.508, 2.124, 5.068], [9.758, 6.577, 11.09], [9.2, 8.319, 5.684], [1.709, 8.637, 8.76], [8.0, 7.351, 5.078], [5.567, 0.84, 9.668], [5.835, 0.018, 8.326], [8.346, 7.572, 11.22], [1.862, 1.843, 8.584], [3.276, 1.653, 5.438], [4.438, 8.04, 8.756], [8.434, 2.106, 9.602], [3.231, 4.957, 8.863], [3.188, 6.31, 13.684], [6.707, 5.989, 15.941], [0.644, 5.105, 9.239], [2.278, 5.367, 11.358], [7.012, 6.582, 7.355], [9.772, 5.318, 10.04], [3.934, 6.487, 5.977], [3.261, 9.167, 8.933], [9.583, 1.3, 7.304], [5.411, 6.386, 5.283], [4.66, 1.943, 6.257], [0.157, 7.94, 5.035], [6.974, 6.236, 5.754], [1.106, 9.912, 15.341], [3.118, 1.768, 9.591], [9.771, 2.311, 10.506], [1.915, 0.639, 7.493], [9.534, 1.0, 5.7], [1.792, 3.168, 7.622], [2.84, 7.321, 5.118], [8.152, 7.243, 8.316], [7.395, 0.229, 7.919], [2.162, 9.77, 5.232], [4.149, 7.168, 7.419], [7.429, 4.682, 5.436], [3.195, 5.057, 6.202], [1.643, 8.293, 5.615], [4.259, 0.968, 11.879], [4.65, 7.189, 10.079], [9.048, 9.944, 5.433], [7.467, 2.858, 7.349], [9.611, 3.92, 10.91], [4.99, 3.246, 10.785], [5.101, 0.791, 13.295], [4.41, 3.12, 7.346], [1.981, 0.748, 5.847], [4.501, 1.768, 10.459], [0.591, 2.009, 9.61], [5.736, 8.932, 8.404], [10.574, 7.673, 14.392], [7.337, 3.072, 5.741], [9.196, 7.953, 7.287], [1.437, 8.235, 7.212], [3.979, 6.099, 15.066], [7.608, 3.522, 19.865], [0.545, 9.279, 19.856], [2.328, 0.82, 23.158], [0.576, 7.219, 23.582], [6.494, 1.273, 16.569], [2.332, 10.067, 21.574], [9.065, 9.353, 17.464], [5.829, 10.074, 21.57], [9.327, 0.821, 23.156], [5.829, 7.547, 21.771], [9.258, 10.09, 19.388], [5.828, 0.824, 23.155], [9.477, 6.589, 18.383], [7.813, 7.169, 16.091], [5.828, 2.297, 21.765], [7.716, 2.239, 17.989], [7.58, 8.661, 22.054], [7.579, 4.778, 23.527], [5.828, 6.073, 23.159], [0.58, 3.406, 22.056], [4.08, 4.778, 23.531], [1.835, 1.46, 19.075], [5.488, 2.86, 15.882], [2.449, 5.006, 19.453], [3.777, 1.985, 16.464], [4.077, 8.789, 19.949], [2.004, 6.753, 18.701], [8.782, 2.027, 15.953], [0.578, 4.776, 23.528], [9.329, 7.542, 21.762], [9.374, 10.13, 14.375], [7.582, 7.221, 23.581], [7.68, 8.777, 19.852], [7.579, 3.411, 22.054], [2.328, 7.539, 21.768], [1.101, 9.447, 12.705], [4.077, 8.659, 22.058], [9.174, 4.948, 19.47], [7.579, 10.028, 23.529], [0.577, 10.026, 23.525], [9.173, 3.799, 17.822], [2.329, 2.289, 21.767], [5.918, 3.379, 17.859], [1.025, 1.784, 16.421], [4.076, 7.219, 23.586], [5.817, 4.775, 19.36], [9.33, 2.292, 21.767], [2.277, 2.424, 14.127], [7.389, 6.078, 19.688], [3.781, 7.64, 18.136], [4.078, 3.41, 22.056], [2.572, 0.928, 15.262], [5.813, 8.699, 17.857], [2.414, 10.196, 19.439], [2.328, 6.07, 23.16], [5.828, 4.825, 21.572], [4.078, 1.969, 23.582], [4.08, 10.028, 23.531], [7.661, 7.444, 18.217], [7.577, 1.971, 23.58], [9.326, 10.07, 21.571], [9.672, 1.244, 18.322], [5.774, 10.029, 19.44], [9.329, 4.819, 21.57], [0.578, 1.968, 23.586], [4.298, 6.076, 19.358], [9.959, 0.546, 16.304], [7.388, 0.762, 19.302], [9.328, 6.072, 23.154], [2.268, 3.914, 17.821], [0.579, 8.656, 22.053], [2.331, 4.818, 21.575], [4.035, 4.477, 15.345], [10.503, 9.936, 11.186], [4.136, 10.42, 14.295], [0.396, 4.753, 15.386], [6.501, 10.515, 13.194], [3.534, 2.355, 18.447], [0.634, 7.293, 16.751], [6.627, 9.452, 15.519], [2.624, 9.24, 17.708], [0.533, 4.036, 19.884], [8.344, 10.634, 12.752], [9.197, 3.962, 15.853], [6.159, 5.999, 17.499], [3.667, 3.856, 12.805], [3.176, 8.009, 11.937], [7.152, 4.476, 15.536], [3.332, 6.912, 16.287], [4.338, 0.739, 19.146], [4.078, 3.625, 19.927], [0.549, 5.714, 13.263], [0.611, 2.705, 18.28], [5.347, 2.285, 13.915], [1.989, 3.687, 15.858], [6.076, 5.272, 10.084]]}, "run_times": ["melt and quench of 2 cells with the learned potential PET-MAD, 64 runs (168 atoms): 3,238 to 5,884 s each on 4 vCPUs (AMD EPYC, Intel Xeon).", "r²SCAN relaxation, 128 runs (168 atoms): 125 to 979 s each on 16 vCPUs (AMD EPYC, Intel Xeon).", "HSE06 single point, 4 runs (168 atoms): 448 to 914 s each on 16 vCPUs (AMD EPYC, Intel Xeon)."]}